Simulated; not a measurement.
{"formula": "Y3ScO6", "space_group": "R-3", "property": "point defect", "of": {"defect": "Zr on Y's site"}, "method": {"name": "r²SCAN supercell at one k-point, searched from several starting structures in PBEsol, corrected for its size, and set against HSE06's band edges, with the energies of the states that are stable or nearly so from a larger supercell of 180 atoms", "program": "VASP 6.6.1, with our DFT code for the band edges and the permittivity, and pydefect 0.10.1 for the correction", "known_error": "Twenty donors' levels were 0.15 eV from measured ones on average, but the seven deeper than 0.1 eV were 0.4 off and the worst 1.4; formation energies were 0.5 eV off for Schottky and Frenkel pairs, nearly all in halides, and a like calculation of neutral oxygen vacancies was 0.8 eV off; those tests had no larger supercell."}, "notes": ["Charges from +1 to −3 were calculated, in a supercell of 80 atoms whose images lie 11.0 Å apart. There, at one mean-value k-point, away from Γ, VASP relaxed 34 defect structures with PBEsol, and then, with r²SCAN, the best at each charge that the defect held. A relaxation stops, often at its first step in the second functional, once it is predicted to gain under 4 meV more in the first or 8 meV in the second, and that gain is counted. One that runs out of steps may have up to 50 meV left. The size correction (after Kumagai and Oba) uses a static permittivity of 12.2 to 13.6 by axis.", "Where Zr has a partly filled d or f shell, its levels are less sure, since r²SCAN misplaces such a shell.", "The remaining notes are on the crystal's structure and ground state.", "The gap in r²SCAN is typically 20 to 30% too narrow, by our tests."], "caution": "Some of these results are doubtful; see the notes after them.", "structure": {"cell": {"a": 9.444, "c": 10.956}, "sites": [["Y", "18f", 0.0412, 0.267, 0.2058], ["Sc", "3a", 0, 0, 0], ["Sc", "3b", 0, 0, 0.5], ["O", "18f", 0.0278, 0.1856, 0.8797], ["O", "18f", 0.0274, 0.2092, 0.4033]], "relaxed_in": "r²SCAN", "starting_structure": "a calculated one from the Materials Cloud three-dimensional crystals database, as copied in the data set Massive Atomic Diversity"}, "values": {"host_band_gap_eV": 6.22, "stable_charges": [1, 0], "further_charges_may_be_stable": true, "transition_levels": [{"charges": "+1/0", "above_valence_band_eV": null, "below_conduction_band_eV": null}], "formation_energy_with_fermi_level_at_valence_band_top_eV": {"+1": -4.28, "0": null}, "formation_energy_with_fermi_level_in_mid_gap_eV": -1.17, "growth_for_these_energies": {"favours_the_defect": "most", "chemical_potentials_from_elements_at_0_K_eV": {"Zr": -0.2, "Y": -1.28}, "in_equilibrium_with": ["solid Sc₂O₃ from the Materials Project", "solid ZrO (structure by analogy)", "solid Y₄Zr₃O₁₂ from the Materials Project"]}, "unpaired_electrons": {"+1": 0, "0": 1}}, "ground_state": {"method": "r²SCAN", "program": "our DFT code", "energy_above_hull_meV_per_atom": 0, "magnetic_order": "none"}, "notes_on_the_results": {"notes": ["Aligned by the mean electrostatic potential, HSE06's valence-band top lies 0.74 eV below r²SCAN's, and its conduction-band bottom 0.29 eV above r²SCAN's, whose gap is 5.19 eV with the supercell's settings. Unless it is said below, a deep level stays put while those edges move, so its depth changes by that edge's shift.", "With r²SCAN, VASP also relaxed the states that are stable or nearly so in a larger supercell, of 180 atoms whose images lie 14.5 Å apart, and corrected them likewise. That changed their energies by −0.01 eV at +1, −0.01 eV at 0 with the electron trapped, +0.11 eV at −1, +0.15 eV at −2 and +0.40 eV at −3. The results include those changes, while the structures, the relaxation that follows a capture and any other state's energy are the first cell's. Counting from the valence-band top, the first cell alone gave (+1/0) at 5.13 eV; (0/−2) unsettled at 5.82 eV; (−2/−3) at 6.04 eV. Not all of that is settled.", "The charges' crossing (+1/−2) lies 5.64 eV above the valence-band top.", "At a charge of +1, it has 6 O at 2.06 to 2.20 Å, where Y had 6 O at 2.22 to 2.33 Å. At a charge of −2, with one unpaired electron and 47% of the atoms' spin on one Zr, it has 5 O at 2.09 to 2.34 Å, where Y had 6 O at 2.22 to 2.33 Å (of which 1 O is now 2.94 Å away), and lies 0.5 Å off the site. At a charge of 0 the defect has the localised electron. 73% of its orbital is on one Zr. The Zr's 6 bonds to O, of 2.06 to 2.20 Å, lengthen by between 0.01 and 0.14 Å.", "The following capture's numbers are only for information, and aren't settled, since the energy of one of its two charges isn't. At a charge of 0 the defect can capture a hole from the valence-band top, which frees 5.12 eV. The atoms then move, by 1.4 amu^½ Å in mass-weighted distance, and give 0.97 eV to phonons, so the emission peaks at 4.15 eV. Of that relaxation, 0.35 eV is the correction for the cell's size, mostly for the ions' polarisation beyond it. The motion and its forces are only those within the cell. By the forces that set off that motion, the phonons' mean energy is 67 meV, and so the Huang–Rhys factor is 14. That makes the band 0.60 eV wide at half its height in the cold, and 0.65 eV at 300 K. The two states' parabolas cross 4.4 eV up, which is the classical barrier to capture without light. Any error in HSE06's gap passes into these energies.", "At a charge of 0 the electron settles deeply on Zr, whose empty d levels r²SCAN may put far too low, so that charge's energy and levels aren't settled. Whether a charge more negative than 0 is stable isn't known, since that turns on an energy that this method can't give.", "These numbers aren't settled, and are only for information. With the Fermi level at the valence-band top, the formation energy came out at 0.84 eV at a charge of 0, 6.79 eV at −1, 12.65 eV at −2 and 18.93 eV at −3. A localised carrier's energy is from an orbital of the distorted cell without it, and moves with its band edge from r²SCAN to HSE06. Counted from the valence-band top, the runs put the level (+1/0) at 5.12 eV and the level (0/−2) at 5.90 eV.", "O₂ is taken as no richer than at 1000 K and 1 bar, and all else is at 0 K. With the Fermi level less than 4.28 eV above the valence-band top its energy is below zero, so it would form until it had pushed the Fermi level back.", "Only the nearest neighbours are listed, so longer bonds may be left out. HSE06 often makes so wide a gap too narrow, by a few tenths of an eV or, in the widest, by over 2 eV, so levels may lie further from one edge or both than is given, and one just inside the true gap may be missed. The edges' error also passes into the formation energies of charged states, and of those with a shallow or localised carrier."]}, "run_times": {"this_property": ["Our DFT code, r²SCAN single point (20 atoms, 54 k-points): 10 s on 4 vCPUs (Intel Xeon 6975P-C).", "Our DFT code, HSE06 single point with band energies (20 atoms, 3×3×3 k-mesh, bands at 6 k-points): 87 s on 16 vCPUs (AMD EPYC).", "Our DFT code, r²SCAN single point with band energies (20 atoms, 81 k-points, bands at 4 k-points): 8 s on 4 vCPUs (AMD EPYC 9R45).", "Our DFT code, r²SCAN DFPT Γ-point phonons, permittivity and Born charges with their ground state (20 atoms, 54 k-points, further k-points of its own for the field's response): 1.7 min on 16 vCPUs (Intel Xeon).", "pydefect, finite-size charge corrections, 48 runs: 2 to 4 s each on 4 vCPUs, summing to 2.1 min.", "Its runs, timed or not, include those on the perfect crystal, and any on an element, but not those behind its hull of competing phases."]}}